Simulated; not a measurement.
{"formula": "MnTaTe5", "space_group": "Cmcm", "property": "relaxed structure and formation energy", "method": {"name": "r²SCAN+rVV10", "program": "dft", "known_error": "On layered crystals in our tests, it missed measured formation enthalpies by 0.08 eV per atom and volumes by 1.9% on average. Its competing phases and elements may have used any of our builds. Put on one zero, their energies agreed within 0.13 meV per atom in nine of ten, but about one magnetic run in fifty ended in another state."}, "notes": ["A learned potential took the relaxation's first steps, and DFT finished it. No distortion of lower symmetry was looked for, except any that an order of spins or orbitals brings, so the crystal may be unstable against one.", "The values with spin–orbit coupling rest on a further run, with no atom moved and the spins started along c. All the others leave it out.", "The hull is built from a list of measured and predicted phases of these elements, in the same method. Most of those were relaxed by a learned potential and then loosely by DFT, which in a few left the potential's cell as it was.", "In our tests the cohesive energies of 22 transition metals missed by 0.4 eV per atom on average, and a compound carries its elements' errors in proportion.", "The states at the Fermi level are averaged over about 0.1 eV.", "A label such as Te1 counts that element's sites, in the structure's order.", "The formation energy is relative to antiferromagnetic δ-Mn (lower in r²SCAN+rVV10 than its usual form), bcc Ta and trigonal Te.", "Our list of phases has no other structure of this formula, so none was compared.", "A non-collinear magnetic order, of which none was calculated, may be lower.", "r²SCAN+rVV10 can give a metal moments that are too large, or that the real one lacks, and can choose the wrong order."], "structure": {"cell": {"a": 3.706, "b": 13.673, "c": 15.487}, "sites": [["Mn", "4a", 0, 0, 0], ["Ta", "4c", 0, 0.4881, 0.25], ["Te", "4c", 0, 0.8325, 0.25], ["Te", "8f", 0, 0.1, 0.148], ["Te", "8f", 0, 0.3863, 0.0786]], "relaxed_in": "r²SCAN+rVV10", "before_relaxation": {"source": "a guess, made by putting other elements into another crystal's structure, and relaxing or resizing it with learned potentials", "space_group": "Cmcm", "cell": {"a": 3.731, "b": 14.101, "c": 15.64}, "sites": [["Mn", "4a", 0, 0, 0], ["Ta", "4c", 0, 0.4922, 0.25], ["Te", "4c", 0, 0.8412, 0.25], ["Te", "8f", 0, 0.0985, 0.1477], ["Te", "8f", 0, 0.3914, 0.0798]]}}, "values": {"formation_energy_eV_per_atom": -0.352, "energy_above_hull_meV_per_atom": 22, "cohesive_energy_eV_per_atom": 3.83, "band_gap_eV": 0.0, "states_at_fermi_level_per_eV_per_atom": 0.2, "unenhanced_sommerfeld_coefficient_mJ_per_K2_per_mol_of_atoms": 0.47, "density_g_per_cm3": 7.4, "volume_Å3_per_atom": 28.03, "magnetic_order": "antiferromagnetic", "kind_of_order_is_decided_in_this_method": true, "net_moment_μB_per_formula_unit": 0.0, "formation_energy_with_spin_orbit_eV_per_atom": -0.348, "band_gap_with_spin_orbit_eV": 0.0, "states_at_fermi_level_with_spin_orbit_per_eV_per_atom": 0.22, "dimensions_of_bonding": 2, "is_polar": false, "nearest_neighbours_Å": {"Mn–Te": 2.67, "Ta–Te": 2.82}, "neighbours": {"Mn": "6 Te (2 at 2.67 and 4 at 2.71 Å) [MnTe₆ octahedron, angles 85 to 95°]", "Ta": "8 Te (2 at 2.82, 4 at 2.88 and 2 at 3.00 Å)", "Te1": "2 Ta at 2.82 Å (82° apart) and 4 Te at 3.32 Å", "Te2": "1 Mn at 2.67 Å, 2 Ta at 2.88 Å and 1 Te at 3.16 Å", "Te3": "2 Mn at 2.71 Å (86° apart), 1 Ta at 3.00 Å and 2 Te at 3.32 Å"}, "shortest_distances_of_other_pairs_Å": {"Mn–Mn": 3.71, "Ta–Ta": 3.71}, "lowest_mixture_of_other_formulas": [{"formula": "TaTe4", "space_group": "P4/ncc", "share_of_atoms": 0.714, "formation_energy_eV_per_atom": -0.297, "structure_is_from": "the Materials Project"}, {"formula": "MnTe", "space_group": "P4/nmm", "share_of_atoms": 0.286, "formation_energy_eV_per_atom": -0.568, "structure_is_from": "our own calculations"}], "energy_above_that_mixture_meV_per_atom": 22}, "notes_on_the_results": {"notes": ["Through its 6 Te, Mn shares edges with 2 Mn and 4 Ta. Through its 8 Te, Ta shares faces with 2 Ta, and edges with 4 Mn.", "The strongest bonds, judged by their lengths, form layers, and the shortest contact between those is Te–Te at 4.00 Å.", "The MnTe in the mixture lies 12 meV per atom below its usual form, which is in space group P6_3/mmc (COD 1537607).", "Its electrons could fill whole bands, but these overlap the next by at least 1.45 eV."]}, "run_times": {"relaxation_and_ground_state": ["The learned potential PET-OMat, first guess at the structure, which DFT may not use (14 atoms): 9 s on 4 vCPUs (AMD EPYC).", "r²SCAN+rVV10 single point (14 atoms, 24 k-points, spin-polarised): 26 s on 4 vCPUs (AMD EPYC).", "r²SCAN+rVV10 single point, 12 runs (spin-polarised, light settings): from 15 s (14 atoms, 160 k-points) to 2.2 min (56 atoms, 48 k-points) on 16 vCPUs (AMD EPYC), summing to 7.5 min.", "r²SCAN+rVV10 relaxation, 4 runs (spin-polarised): from 57 s (14 atoms, 120 k-points, 9 steps) to 92 s (28 atoms, 60 k-points, 8 steps) on 16 vCPUs (AMD EPYC), summing to 5.3 min.", "r²SCAN+rVV10 single point with band energies (28 atoms, 126 k-points, bands at 78 k-points, spin-polarised): 2.0 min on 16 vCPUs (AMD EPYC).", "r²SCAN+rVV10 single point with density of states (28 atoms, 32 k-points, 256-point k-mesh for the density of states, spin-polarised): 69 s on 16 vCPUs (AMD EPYC).", "r²SCAN+rVV10+SOC single point with density of states (28 atoms, 32 k-points, 256-point k-mesh for the density of states): 4.2 min on 16 vCPUs (AMD EPYC).", "Together these used 5.4 vCPU-hours."]}}